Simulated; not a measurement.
{"formula": "CsAgCu2Br6", "space_group": "P-1", "property": "magnetic ground state among collinear orders", "method": {"name": "r²SCAN+rVV10", "program": "dft", "known_error": "On oxides and halides that come out as metals without a U in our tests, it told rightly whether a magnet has a net moment or is an antiferromagnet in 25 of 44, and gave moments to 32 of 38 that have no magnetic order. Its competing phases and elements may have used any of our builds. Put on one zero, their energies agreed within 0.13 meV per atom in nine of ten, but about one magnetic run in fifty ended in another state."}, "notes": ["The moments are spins alone, and a site's is that within a sphere whose radius is about 0.4 of its atom's shortest bond.", "A label such as Br2 counts that element's sites, in the structure's order.", "r²SCAN binds monovalent Cu in halides too weakly against divalent Cu and the metal, by 0.3 to 0.5 eV for each Cu atom in our tests against measurement. So it makes the real CuCl, CuBr and CuI unstable, and halides with less Cu too stable.", "Without a U, r²SCAN+rVV10 can turn an insulating oxide or halide with moments into a metal.", "r²SCAN+rVV10 can give a metal moments that are too large, or that the real one lacks, and can choose the wrong order."], "caution": "Some of these results are doubtful; see the notes after them.", "values": {"magnetic_order": "antiferromagnetic", "kind_of_order_is_decided_in_this_method": true, "net_moment_μB_per_formula_unit": 0.0, "site_moments_μB": {"Cu": [0.32, -0.32], "Br2": [0.09, -0.09], "Br3": [0.06, -0.06]}, "list_of_orders": [{"order": "the ground state's order (spins opposed in none of the Cu–Cu pairs at 2.70 Å, none at 4.79 Å, none at 6.86 Å and all at 6.89 Å)", "energy_meV_per_magnetic_atom": -10.6}, {"order": "spins opposed in all of the Cu–Cu pairs at 2.70 Å, none at 4.79 Å, all at 6.86 Å and none at 6.89 Å (0.2 μB on Cu)", "energy_meV_per_magnetic_atom": -0.3}, {"order": "parallel spins (0.2 μB on Cu)", "energy_meV_per_magnetic_atom": 0}, {"order": "spins opposed in none of the Cu–Cu pairs at 2.70 Å, all at 4.79 Å, all at 6.86 Å and all at 6.89 Å (0.2 μB on Cu)", "energy_meV_per_magnetic_atom": 0.7}]}, "structure": {"cell": {"a": 6.623, "b": 6.765, "c": 7.165, "alpha": 107.32, "beta": 92.61, "gamma": 97.86}, "sites": [["Cs", "1a", 0, 0, 0], ["Ag", "1e", 0.5, 0.5, 0], ["Cu", "2i", 0.3855, 0.8094, 0.4924], ["Br", "2i", 0.1879, 0.597, 0.2021], ["Br", "2i", 0.2601, 0.1436, 0.5946], ["Br", "2i", 0.4299, 0.7566, 0.8012]], "relaxed_in": "r²SCAN+rVV10", "starting_structure": "a calculated one from the Alexandria database"}, "ground_state": {"method": "r²SCAN+rVV10", "program": "dft", "energy_above_hull_meV_per_atom": 69}, "notes_on_the_results": {"notes": ["By their coarse meshes of k-points, the list's energies can be several meV off.", "The crystal's relaxation began in space group R-3 with 10 atoms in the primitive cell, and didn't keep that symmetry.", "Spins are parallel out to 6.76 Å, and opposed in all of the Cu–Cu pairs at 6.97 Å and in all at 7.17 Å. The spins form alternating (001) layers, 6.8 Å apart.", "This is the lowest state found from ten collinear starts. The list's distances and energies, per Cu, are from rougher runs with fewer k-points, on the structure relaxed from parallel spins. With the two compared states relaxed and with the full k-points, this state lies 15.8 meV per Cu below parallel spins. The list leaves out further states."]}}